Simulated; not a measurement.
{"formula": "Ba3Ga3N5", "space_group": "P-1", "property": "band gap under pressure", "method": {"name": "r²SCAN, from cells of slightly less and more volume with the shape and atoms relaxed, at 0 K", "program": "dft", "known_error": "In our tests of r²SCAN on nine mostly stiff crystals without moments, the gap's dE/d ln V was on average 1.0 eV from the measured one and its dE/dP 7 meV per GPa, though a soft crystal's error per GPa can be many times that."}, "notes": ["The remaining notes are on the crystal's structure and ground state.", "The gap in r²SCAN is typically 20 to 30% too narrow, by our tests."], "values": {"gap_slope_with_pressure_meV_per_GPa": 48.4, "gap_slope_with_log_volume_eV": -4.5, "least_direct_gap_slope_with_log_volume_eV": -5.01, "hydrostatic_bulk_modulus_GPa": 92.9}, "structure": {"cell": {"a": 6.045, "b": 7.589, "c": 8.92, "alpha": 108.66, "beta": 101.88, "gamma": 95.68}, "sites": [["Ba", "2i", 0.1565, 0.1618, 0.211], ["Ba", "2i", 0.1702, 0.3592, 0.8756], ["Ba", "2i", 0.3155, 0.9182, 0.6095], ["Ga", "2i", 0.207, 0.466, 0.5742], ["Ga", "2i", 0.3887, 0.6137, 0.287], ["Ga", "2i", 0.4122, 0.8184, 0.9765], ["N", "2i", 0.123, 0.5503, 0.3868], ["N", "2i", 0.2755, 0.722, 0.1225], ["N", "2i", 0.2763, 0.0221, 0.9175], ["N", "2i", 0.3325, 0.2331, 0.5395], ["N", "2i", 0.4443, 0.611, 0.7782]], "relaxed_in": "r²SCAN", "starting_structure": "a guess, made by putting other elements into another crystal's structure, and relaxing or resizing it with learned potentials"}, "ground_state": {"method": "r²SCAN", "program": "dft", "energy_above_hull_meV_per_atom": 26, "band_gap_eV": 1.68, "magnetic_order": "none"}, "notes_on_the_results": {"notes": ["With 2% less and more volume (steps of 0.02 in ln V), and the shape and atoms relaxed, the pressure changes by +1.94 and −1.77 GPa, which is a bulk modulus of 92.9 GPa. Each 1% of volume changes a by 0.38%, b by 0.29% and c by 0.32%, and the angles too.", "The r²SCAN gap changes by +91 meV when squeezed and by −89 meV when stretched, so dE/d ln V is −4.50 eV and dE/dP is 48.4 meV per GPa.", "The least direct gap changes by +101 meV when squeezed and by −99 meV when stretched, so its dE/d ln V is −5.01 eV and its dE/dP is 53.9 meV per GPa.", "The remaining notes are on the crystal's structure and ground state.", "Another structure of this formula, a measured one (COD 4001634) in space group C2/c, lies 18 meV per atom below the crystal."]}, "run_times": {"this_property": ["r²SCAN relaxation in a fixed cell, 9 runs (22 atoms, 120 k-points): from 22 s (3 steps) to 67 s (5 steps) on 16 vCPUs, summing to 5.1 min.", "r²SCAN single point with band energies, 3 runs (22 atoms, 30 k-points, bands at 77 k-points): 12 to 14 s each on 16 vCPUs (AMD EPYC), summing to 39 s.", "Together these used 92 vCPU-minutes."]}}